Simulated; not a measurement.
{"formula": "TaS2", "space_group": "R3m", "property": "phonon-limited electrical resistivity", "method": {"name": "An attempt at harmonic phonons and their coupling to the electrons by linear response in r²SCAN, without spin–orbit coupling", "program": "dft", "known_error": "In our tests, several metals that have been made had an imaginary phonon in PBEsol, and of the 48 that didn't, three had one in r²SCAN."}, "notes": ["The run wasn't on the structure given, but on the one to which it relaxes again in r²SCAN without dispersion forces or moments."], "caution": "The crystal's structure or ground state is in some doubt; see the notes after the results.", "structure": {"cell": {"a": 3.344, "c": 36.002}, "sites": [["Ta", "3a", 0, 0, 0], ["Ta", "3a", 0, 0, 0.166], ["S", "3a", 0, 0, 0.2909], ["S", "3a", 0, 0, 0.4564], ["S", "3a", 0, 0, 0.5423], ["S", "3a", 0, 0, 0.7091]], "relaxed_in": "r²SCAN+rVV10", "starting_structure": "a calculated one from the Materials Project"}, "values": {"resistivity_300K_microohm_cm": null}, "ground_state": {"method": "r²SCAN+rVV10", "program": "dft", "energy_above_hull_meV_per_atom": 6, "magnetic_order": "ferromagnetic", "kind_of_order_is_decided_in_this_method": false}, "notes_on_the_results": {"notes": ["No value is given. The ground state has moments, which a run in PBEsol didn't keep, and this calculation is of the crystal without them.", "In r²SCAN it has an imaginary harmonic phonon, of 9.8i meV at q = (0.25, 0, 1) in the reciprocal axes of the cell that is given. The crystal may distort, or be held by its atoms' own motion, or the functional may be wrong. In that phonon, Ta has 70% of the atoms' mean square displacement and S 30%. That displacement is 72% in the plane of a and b and 28% along c. Of the mean square motion between Ta and its nearest neighbours (S), 12% is along the bonds and the rest across them. The run stops at the first phonon past about 2.5i meV, so any that it hadn't reached may be more strongly imaginary.", "The remaining notes are on the crystal's structure and ground state.", "The crystal lies 6 meV per atom above another structure of this formula, a measured one (COD 9007815) in space group P6_3/mmc.", "The magnetic order is undecided, since a rougher run with opposed spins, which are slight within the atomic spheres, ended near or below parallel spins and wasn't followed up. DFT often gives a metal weak moments that the real one lacks, so this one's may not be real."]}, "run_times": {"this_property": ["r²SCAN single point (6 atoms, 100 k-points): 5 s on 4 vCPUs (AMD EPYC).", "r²SCAN relaxation (6 atoms, 361 k-points, 6 steps): 15 s on 4 vCPUs (AMD EPYC).", "r²SCAN relaxation (6 atoms, 1,024 k-points, 5 steps): 11 s on 16 vCPUs (AMD EPYC).", "r²SCAN DFPT electron–phonon coupling with its ground state, Boltzmann resistivity and Eliashberg equations, stopped early after an imaginary phonon (6 atoms, 128 k-points, 16-point q-mesh): 5.7 min on 16 vCPUs (AMD EPYC).", "Together these used 95 vCPU-minutes."]}}